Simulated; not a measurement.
{"formula": "Sc2Ni2Ga", "space_group": "C2/c", "property": "relaxed structure and formation energy", "method": {"name": "r²SCAN", "program": "dft", "known_error": "On alloys and other crystals with few anions or none in our tests, it missed measured formation enthalpies by 0.05 eV per atom and volumes by 1.5% on average. Its competing phases and elements may have used any of our builds. Put on one zero, their energies agreed within 0.13 meV per atom in nine of ten, but about one magnetic run in fifty ended in another state."}, "notes": ["A learned potential took the relaxation's first steps, and DFT finished it. No distortion of lower symmetry was looked for, except any that an order of spins or orbitals brings, so the crystal may be unstable against one.", "The hull is built from a list of measured and predicted phases of these elements, in the same method. Most of those were relaxed by a learned potential and then loosely by DFT, which in a few left the potential's cell as it was.", "In our tests the cohesive energies of 22 transition metals missed by 0.4 eV per atom on average, and a compound carries its elements' errors in proportion.", "The states at the Fermi level are averaged over about 0.1 eV.", "The formation energy is relative to hcp Sc (ferromagnetic in r²SCAN, unlike the real metal; the moments lower that metal by about 40 meV per Sc atom), ferromagnetic fcc Ni and α-Ga."], "structure": {"cell": {"a": 8.857, "b": 4.998, "c": 7.369, "beta": 104.84}, "sites": [["Sc", "8f", 0.1494, 0.1569, 0.1482], ["Ni", "8f", 0.134, 0.3591, 0.5006], ["Ga", "4e", 0, 0.6658, 0.25]], "relaxed_in": "r²SCAN", "before_relaxation": {"source": "a calculated one from the Alexandria database", "space_group": "C2/c", "cell": {"a": 8.943, "b": 5.045, "c": 7.397, "beta": 104.86}, "sites": [["Sc", "8f", 0.1497, 0.1554, 0.1485], ["Ni", "8f", 0.1341, 0.3598, 0.5003], ["Ga", "4e", 0, 0.6701, 0.25]]}}, "values": {"formation_energy_eV_per_atom": -0.608, "energy_above_hull_meV_per_atom": 8, "cohesive_energy_eV_per_atom": 4.65, "band_gap_eV": 0.0, "states_at_fermi_level_per_eV_per_atom": 0.64, "unenhanced_sommerfeld_coefficient_mJ_per_K2_per_mol_of_atoms": 1.51, "density_g_per_cm3": 5.84, "volume_Å3_per_atom": 15.77, "magnetic_order": "none", "dimensions_of_bonding": 3, "is_polar": false, "nearest_neighbours_Å": {"Ni–Ni": 2.33, "Ni–Ga": 2.43, "Sc–Ni": 2.64}, "neighbours": {"Sc": "6 Ni at 2.64 to 2.86 Å, 4 Ga at 2.97 to 3.05 Å and 5 Sc (2 at 3.21, 1 at 3.29 and 2 at 3.36 Å)", "Ni": "2 Ni at 2.33 and 2.76 Å, 2 Ga at 2.43 and 2.46 Å and 6 Sc at 2.64 to 2.86 Å", "Ga": "4 Ni (2 at 2.43 and 2 at 2.46 Å) and 8 Sc at 2.97 to 3.05 Å"}, "lowest_mixture_of_other_formulas": [{"formula": "Sc2Ni3Ga", "space_group": "P6_3/mmc", "share_of_atoms": 0.525, "formation_energy_eV_per_atom": -0.602, "structure_is_from": "OQMD"}, {"formula": "Sc11Ni4Ga9", "space_group": "Cmmm", "share_of_atoms": 0.3, "formation_energy_eV_per_atom": -0.674, "structure_is_from": "Alexandria"}, {"formula": "ScNi", "space_group": "Pm-3m", "share_of_atoms": 0.175, "formation_energy_eV_per_atom": -0.466, "structure_is_from": "the Materials Project"}], "energy_above_that_mixture_meV_per_atom": -8}, "notes_on_the_results": {"notes": ["The crystal lies 8 meV per atom above another structure of this formula, one built by analogy with a form of Y₂Ni₂Ga, in space group Immm. That structure has a formation energy of −0.615 eV per atom and 15.7 Å³ per atom, and is listed with 5 atoms in its primitive cell. On its own mesh of k-points, that structure's gap is zero in r²SCAN.", "No lower state came from starting with parallel or opposed spins."]}, "run_times": {"relaxation_and_ground_state": ["The learned potential PET-OMat, first guess at the structure, which DFT may not use (10 atoms): 9 s on 4 vCPUs (AMD EPYC).", "r²SCAN single point, 2 runs (10 atoms): 13 s (200 k-points, light settings) and 20 s (72 k-points, spin-polarised) on 4 vCPUs (AMD EPYC).", "r²SCAN single point, 9 runs: from 10 s to 17 s (both of those: 10 atoms, 200 k-points, spin-polarised, light settings) on 16 vCPUs (AMD EPYC), summing to 1.9 min.", "r²SCAN relaxation (10 atoms, 240 k-points, 6 steps): 15 s on 16 vCPUs (AMD EPYC).", "r²SCAN single point with band energies (10 atoms, 300 k-points, bands at 399 k-points): 17 s on 16 vCPUs (AMD EPYC).", "Together these used 42 vCPU-minutes."]}}